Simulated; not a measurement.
{"material": "amorphous Si₇₅Al₂₅ oxynitride with 49% N", "nominal_atomic_percent": {"Al": 9.98, "N": 29.45, "O": 30.65, "Si": 29.93}, "how_its_cells_were_made": "The learned potential PET-MAD-S 1.6 cooled 6 melts of about 101 atoms (starting temperature 3900 to 4300 K) at 85 to 95 K/ps, with its pressure corrected to DFT's, to 45% of their starting temperature, and then to 300 K in a few ps. VASP, in r²SCAN+rVV10 without spin, then relaxed each glass's atoms and volume at 0 K. Springs kept the hot anions from pairing. So fast a quench leaves more disorder than a real glass has, and the composition may really crystallise or unmix.", "cells": 6, "density": {"method": "The volume that VASP's r²SCAN+rVV10 gave after the learned potential's quench.", "known_error": "It was 4% from the measured density (root mean square) in 45 oxide glasses and dense films.", "g_per_cm3": 2.84}, "thermal_conductivity": {"method": "Calculated by the harmonic theory of Allen and Feldman, in r²SCAN+rVV10 without spin, by our plane-wave PAW DFT code. That relaxed each cell's atoms again at its volume, to 0.003 eV/Å, and found its force constants by perturbation theory, at 500 eV and Γ. They were interpolated to 4×4×4 wavevectors, with the long-ranged forces of the Born charges. A mode's diffusivity sums its couplings to the others by the heat flux, and we gave that sum's delta function a Gaussian's standard deviation of 1.6 to 1.7 meV, which is four spacings of the lower half of the modes. The modes have Bose–Einstein statistics, and the structure is frozen at every temperature. Anharmonicity, the long free paths of sound waves, any electrons' heat and a film's interfaces are left out.", "known_error": "It usually reads low, and it failed its check on films. For about 55 bulk oxide glasses at room temperature, it gave a median 0.8 of the measured value, and 0.65 to 1.1 for eight in ten. About a quarter of those were measured as diffusivities, which we multiplied by our own heat capacities. For 19 oxide and nitride films the median was 0.8 too, but that range was 0.5 to 1.6, and it predicted the changes between one laboratory's films no better than assuming none. In–Zn and In–Ga–Zn oxides read 0.45 to 0.75, and no oxide of Hf or Zr could be checked. Other temperatures are nearly unchecked, and the cold values can be much lower still, as Si₃N₄'s was at 100 K.", "numerical_tests": "In tests on three to fourteen oxide cells each, other k-points, a higher cutoff or HSE06 moved the value at 300 K by under 2%. Twice the atoms moved Al₂O₃'s by 2%, and SiO₂'s by −1 ± 8%. VASP's force constants, with our own sum, agreed within 3% in two cells.", "cautions": ["Some of these results are doubtful; see the notes after them."], "at_300_k_w_per_m_k": 1.19, "its_standard_error_over_the_cells": 0.01, "by_cell_at_300_k_w_per_m_k": {"1": 1.19, "2": 1.17, "3": 1.18, "4": 1.2, "5": 1.25, "6": 1.17}, "thermal_diffusivity_at_300_k_mm2_per_s": 0.583, "by_temperature_w_per_m_k": {"100 K": 0.467, "150 K": 0.73, "200 K": 0.93, "250 K": 1.08, "300 K": 1.19, "400 K": 1.35, "500 K": 1.44, "600 K": 1.5}, "notes_on_the_results": {"cautions": ["In cells 2, 4, 5 and 6, halving or doubling the Gaussian changes the value at 100 K by 12 to 13%."]}}, "minimum_thermal_conductivity": {"method": "Cahill and Pohl's formula, for comparison, with the speeds of sound from Voigt's averages of VASP's r²SCAN+rVV10 elastic constants. For those a learned potential proposed how the ions follow a strain.", "known_error": "For about 75 oxides and nitrides, the value at 300 K was a median 1.0 times the measured one, and 0.7 to 1.6 for eight in ten. Such cells' Young's moduli average about a fifth under the measured ones, so the speeds are probably a tenth low.", "longitudinal_and_transverse_speeds_km_per_s": [8.45, 4.88], "at_300_k_w_per_m_k": 1.4, "at_high_temperature_w_per_m_k": 2.0}, "thermodynamics": {"method": "Our harmonic sums over the same r²SCAN+rVV10 modes of our DFT code, at constant volume.", "known_error": "They weren't checked against measurements. They leave out anharmonicity, expansion, the glass transition and the configurational entropy.", "heat_capacity_j_per_g_k": {"100 K": 0.201, "150 K": 0.357, "200 K": 0.498, "250 K": 0.619, "300 K": 0.72, "400 K": 0.872, "500 K": 0.972, "600 K": 1.04}, "vibrational_entropy_at_300_k_j_per_k_and_mole_of_atoms": 11.7, "zero_point_energy_mev_per_atom": 105.0}, "vibrations": {"method": "Our sums over the same harmonic r²SCAN+rVV10 modes and Allen–Feldman diffusivities of our DFT code, with the cells pooled. A participation ratio is 1 where all atoms share a mode's energy equally.", "known_error": "They weren't checked against measurements. In four cells of various glasses, VASP's wavenumbers agreed within about 5 cm⁻¹ (root mean square). So small a cell describes the lowest band poorly, and overstates a localised mode's participation ratio.", "columns": ["per cent of the modes", "their mean diffusivity in mm²/s", "per cent of the conductivity at 300 K", "their mean participation ratio at Γ", "per cent of the infrared intensity at Γ, by the Born charges of every cell"], "by_wavenumber_per_cm": {"0 to 100": [1.8, 1.716, 8.8, 0.35, 0.0], "100 to 200": [9.5, 0.814, 21.8, 0.45, 0.7], "200 to 300": [12.9, 0.678, 23.0, 0.46, 1.9], "300 to 400": [13.3, 0.602, 18.9, 0.48, 4.3], "400 to 500": [11.6, 0.491, 11.7, 0.46, 7.2], "500 to 600": [8.1, 0.437, 6.1, 0.41, 6.0], "600 to 700": [8.2, 0.36, 4.2, 0.36, 7.1], "700 to 800": [8.5, 0.226, 2.2, 0.3, 14.4], "800 to 900": [7.3, 0.203, 1.3, 0.21, 18.5], "900 to 1000": [7.2, 0.219, 1.0, 0.17, 18.4], "1000 to 1100": [6.6, 0.24, 0.8, 0.17, 13.7], "1100 to 1200": [4.3, 0.27, 0.4, 0.13, 6.4], "1200 to 1300": [0.7, 0.085, 0.0, 0.03, 1.2]}}, "dielectric_response": {"method": "Perturbation theory in r²SCAN+rVV10 by our DFT code, on a shifted 2×2×2 mesh, with the ions' part from the harmonic modes at Γ. One soft mode can dominate that part in a cell, so these are medians over every cell.", "known_error": "These weren't themselves checked against measurements. In 356 oxide cells both constants were a median 2% above those of a method in VASP, whose static constant erred by about 25% against measured oxides. That one was 1.6 to 1.8 times too high for five of nine films with much La or Zr, and only 0.4 to 0.6 of the four highest measured constants, those of Nb₂O₅, SrTa₂O₆, LaLuO₃ and a bismuth borate.", "electronic_dielectric_constant": 3.2, "static_dielectric_constant": 6.91, "mean_born_charges_e": {"Al": 2.74, "N": -2.22, "O": -1.89, "Si": 3.2}}, "run_times": ["r²SCAN+rVV10 relaxation, perturbation theory with a field and Allen–Feldman sums in our DFT code, 6 runs (98 to 103 atoms): 308 to 419 s each on 16 vCPUs (AMD EPYC)."]}